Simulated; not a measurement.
{"formula": "Ge4SeS3", "space_group": "P-1", "property": "a dopant's or impurity's charge states, levels and formation energy", "of": {"defect": "interstitial Mo"}, "series": ["Guests between the atoms in Ge4SeS3 (P-1)", "Mo between the atoms in different crystals"], "results": {"r²SCAN+rVV10": {"method": {"name": "r²SCAN+rVV10 supercell at one k-point, searched from several starting structures in PBEsol, corrected for its size, and set against HSE06's band edges, with the energies of the states that are stable or nearly so from a larger supercell of 144 atoms at four k-points", "program": "VASP 6.6.1 for the supercells and the alignment of the band edges, and our DFT code for the host's permittivities, gap in HSE06 and competing phases, with our own scripts for the search, the relaxations and the size correction", "known_error": "As it's run here, against 10 measured levels of interstitials (all in Si or Ge), this method was 0.08 eV off on average, or 7% of the gap (18% at worst), where guessing mid-gap is 27% off. Any that it didn't find in the gap (2) count as at its edge. That passed our mark. As it's run here, against 33 measured levels of 4d and 5d metals on a site (21 in Si or Ge), this method was 0.18 eV off on average, or 14% of the gap (35% at worst), and mostly too high, where guessing mid-gap is 26% off. Any that it didn't find in the gap (5) count as at its edge. That passed our mark. The tests of the method as it's run here weren't blind: the calculation, and our rules for which values count, were refined after results on those cases had been seen, though nothing was fitted to them. Formation energies were checked only for 8 interstitial 3d metals in Si, and were 0.43 eV (16%) from measured ones on average, and mostly too low.", "formation_energies": "They are VASP's, all lowered by 0.01 eV, which is our DFT code's difference from it on single points at a charge of 0, each with its own elements. That is because VASP's PAW files here are lighter."}, "values": {"host_band_gap_in_HSE06_eV": 1.62, "stable_charges": [4, 3, 2, 0, -2, -4], "further_charges_may_be_stable": true, "transition_levels": [{"charges": "+4/+3", "above_valence_band_eV": 0.11, "below_conduction_band_eV": 1.5}, {"charges": "+3/+2", "above_valence_band_eV": 0.33, "below_conduction_band_eV": 1.28}, {"charges": "+2/0", "above_valence_band_eV": 0.8, "below_conduction_band_eV": 0.81}, {"charges": "0/-2", "above_valence_band_eV": 1.14, "below_conduction_band_eV": 0.48}, {"charges": "-2/-4", "above_valence_band_eV": 1.43, "below_conduction_band_eV": 0.19}], "formation_energy_with_fermi_level_at_valence_band_top_eV": {"+5": 2.84, "+4": 2.11, "+3": 2.23, "+2": 2.56, "+1": 3.51, "0": 4.16, "-1": 5.36, "-2": 6.44, "-3": 8.13, "-4": 9.29}, "formation_energy_with_fermi_level_in_mid_gap_eV": 4.16, "growth_for_these_energies": {"favours_the_defect": "most", "chemical_potentials_from_elements_at_0_K_eV": {"Mo": -1.78}, "in_equilibrium_with": ["the phases into which the crystal would decompose, in its place", "elemental Ge", "solid GeS₂ from the Materials Project", "solid MoS₂ from the Materials Project"]}, "unpaired_electrons": {"+4": 2, "+3": null, "+2": 0, "0": 0, "-2": 0, "-4": 0}, "capture_of_a_carrier": {"check_of_the_relaxation_energy": {"method": "r²SCAN+rVV10 in VASP, on its own structures, corrected for each cell's size", "in_the_first_supercell_at_one_k_point_eV": 1.08, "in_144_atoms_with_four_k_points_eV": 1.21, "doubt": "With the atoms held in the first supercell, that method's carrier may be mixed with its band, so that value isn't settled."}, "charge_before": 1, "captures": "hole", "zero_phonon_line_eV": 0.95, "relaxation_energy_eV": null, "mean_phonon_energy_meV": null, "huang_rhys_factor": null, "classical_barrier_to_nonradiative_capture_eV": null, "emission_peak_if_radiative_eV": null, "emission_width_at_300_K_eV": null}}, "bader_charges": {"method": "Bader's partition of r²SCAN+rVV10's density in our DFT code, on VASP's structures and spins, in units of e. They are usually much smaller than formal charges.", "by_the_cell's_charge": {"+4": {"guest": 1.19, "nearest_neighbours": [{"element": "Ge", "count": 3, "mean_charge": 0.77, "in_the_perfect_crystal": 0.82}, {"element": "Se", "count": 1, "mean_charge": -0.62, "in_the_perfect_crystal": -0.68}, {"element": "S", "count": 3, "mean_charge": -0.84, "in_the_perfect_crystal": -0.86}]}, "+3": {"guest": 1.18, "nearest_neighbours": [{"element": "Ge", "count": 3, "mean_charge": 0.73, "in_the_perfect_crystal": 0.82}, {"element": "Se", "count": 1, "mean_charge": -0.65, "in_the_perfect_crystal": -0.68}, {"element": "S", "count": 3, "mean_charge": -0.86, "in_the_perfect_crystal": -0.86}]}, "+2": {"guest": 0.84, "nearest_neighbours": [{"element": "Ge", "count": 3, "mean_charge": 0.78, "in_the_perfect_crystal": 0.84}, {"element": "Se", "count": 1, "mean_charge": -0.66, "in_the_perfect_crystal": -0.68}, {"element": "S", "count": 3, "mean_charge": -0.86, "in_the_perfect_crystal": -0.86}]}, "0": {"guest": 0.64, "nearest_neighbours": [{"element": "Ge", "count": 3, "mean_charge": 0.69, "in_the_perfect_crystal": 0.84}, {"element": "S", "count": 3, "mean_charge": -0.9, "in_the_perfect_crystal": -0.86}]}, "−2": {"guest": 0.75, "nearest_neighbours": [{"element": "Ge", "count": 3, "mean_charge": 0.52, "in_the_perfect_crystal": 0.84}, {"element": "Se", "count": 1, "mean_charge": -0.73, "in_the_perfect_crystal": -0.68}, {"element": "S", "count": 3, "mean_charge": -0.91, "in_the_perfect_crystal": -0.86}]}, "−4": {"guest": 0.58, "nearest_neighbours": [{"element": "Ge", "count": 4, "mean_charge": 0.44, "in_the_perfect_crystal": 0.83}, {"element": "S", "count": 3, "mean_charge": -0.93, "in_the_perfect_crystal": -0.86}]}}}, "second_code": {"method": "Our DFT code repeated the stable states in r²SCAN+rVV10 as single points on VASP's structures and spins, with its own PAW files and its own energies of the elements. It then searched each for a lower electronic state, with the spin free and the atoms held. The structures, the band edges, any change in a larger supercell and any hydrogen-like estimate are taken from the first calculation, so those aren't checked.", "levels_above_valence_band": {"(+4/+3)": {"VASP_eV": 0.11, "dft_eV": 0.1, "difference_as_percent_of_the_gap": -0.6}, "(+3/+2)": {"VASP_eV": 0.33, "dft_eV": 0.33, "difference_as_percent_of_the_gap": 0.1}, "(+2/0)": {"VASP_eV": 0.8, "dft_eV": 0.8, "difference_as_percent_of_the_gap": 0.0}, "(0/−2)": {"VASP_eV": 1.14, "dft_eV": 1.16, "difference_as_percent_of_the_gap": 1.2}, "(−2/−4)": {"VASP_eV": 1.43, "dft_eV": 1.45, "difference_as_percent_of_the_gap": 1.4}}, "formation_energy_from_the_elements_in_mid_gap": {"VASP_eV": 2.39, "dft_eV": 2.38, "difference_as_percent": -0.3}, "search_by_charge": {"+4": "It found no state more than 0.05 eV lower.", "+3": "It found no state more than 0.05 eV lower.", "+2": "It found no state more than 0.05 eV lower.", "0": "It found no state more than 0.05 eV lower.", "−2": "It found no state more than 0.05 eV lower.", "−4": "It found no state more than 0.05 eV lower."}}, "g0w0": {"method": "Our DFT code ran G₀W₀ from r²SCAN, without spin–orbit coupling, on the host's own cell, with a k-mesh of 3×3×2, and on the defect's closed shells, with the supercell's 64 sites and one k-point. A closed shell's quasiparticle gives the level with the atoms held, and our own code corrects that for the cell's size, taking its charge as a point. VASP's energy of the relaxation that follows is added where an electron leaves, and subtracted where one arrives. A level that takes several electrons at once is the mean of its steps. These levels weren't converged in the cell's size or checked against measurements, and a d or f level can depend strongly on the functional from which G₀W₀ starts.", "host's_gap_eV": 1.77, "levels": {"(+2/0)": {"r²SCAN+rVV10's_level_as_percent_of_HSE06's_gap": 50, "G₀W₀'s_level_above_its_valence_band_eV": 0.9, "as_percent_of_its_gap": 51, "steps": [{"from_charge": 2, "to_charge": 1, "G₀W₀'s_level_with_the_atoms_held_eV": 1.24, "r²SCAN+rVV10's_relaxation_energy_eV": 0.36, "change_in_a_larger_supercell_eV": 0.2}, {"from_charge": 0, "to_charge": 1, "G₀W₀'s_level_with_the_atoms_held_eV": 0.56, "r²SCAN+rVV10's_relaxation_energy_eV": 0.27, "change_in_a_larger_supercell_eV": -0.11}]}, "(0/−2)": {"r²SCAN+rVV10's_level_as_percent_of_HSE06's_gap": 70, "G₀W₀'s_level_above_its_valence_band_eV": 1.29, "as_percent_of_its_gap": 73, "steps": [{"from_charge": 0, "to_charge": -1, "G₀W₀'s_level_with_the_atoms_held_eV": 1.72, "r²SCAN+rVV10's_relaxation_energy_eV": 0.37, "change_in_a_larger_supercell_eV": 0.03}, {"from_charge": -2, "to_charge": -1, "G₀W₀'s_level_with_the_atoms_held_eV": 0.99, "r²SCAN+rVV10's_relaxation_energy_eV": 0.19, "change_in_a_larger_supercell_eV": 0.03}]}}}}, "HSE06": {"method": {"name": "HSE06 supercell at one k-point, with the atoms relaxed from where r²SCAN+rVV10 left them after a search in PBEsol, and corrected for its size, with r²SCAN+rVV10's changes of energy in a larger supercell of 144 atoms at four k-points", "program": "Our DFT code, after the semilocal runs in VASP 6.6.1, with our own scripts for the search, the relaxations and the size correction", "known_error": "As it's run here, against 9 measured levels of interstitials (all in Si or Ge), this method was 0.13 eV off on average, or 12% of the gap (28% at worst), where guessing mid-gap is 26% off. Any that it didn't find in the gap (2) count as at its edge. That missed our pass mark, since it lacked over a fifth of the levels. It gave no value for 1 more. As it's run here, against 33 measured levels of 4d and 5d metals on a site (21 in Si or Ge), this method was 0.12 eV off on average, or 10% of the gap (32% at worst), and mostly too high, where guessing mid-gap is 26% off. Any that it didn't find in the gap (6) count as at its edge. That passed our mark. The tests of the method as it's run here weren't blind: the calculation, and our rules for which values count, were refined after results on those cases had been seen, though nothing was fitted to them."}, "values": {"host_band_gap_eV": 1.64, "stable_charges": [4, 3, 2, 0, -2, -4], "further_charges_may_be_stable": true, "transition_levels": [{"charges": "+4/+3", "above_valence_band_eV": 0.12, "below_conduction_band_eV": 1.52}, {"charges": "+3/+2", "above_valence_band_eV": 0.31, "below_conduction_band_eV": 1.33}, {"charges": "+2/0", "above_valence_band_eV": 0.87, "below_conduction_band_eV": 0.77}, {"charges": "0/-2", "above_valence_band_eV": 1.23, "below_conduction_band_eV": 0.41}, {"charges": "-2/-4", "above_valence_band_eV": 1.51, "below_conduction_band_eV": 0.13}]}}, "DD-RSH-CAM": {"method": {"name": "DD-RSH-CAM supercell at one k-point, with the atoms relaxed from where r²SCAN+rVV10 left them after a search in PBEsol, and corrected for its size, with r²SCAN+rVV10's changes of energy in a larger supercell of 144 atoms at four k-points", "program": "Our DFT code, after the semilocal runs in VASP 6.6.1, with our own scripts for the search, the relaxations and the size correction", "known_error": "As it's run here, against 9 measured levels of interstitials (all in Si or Ge), this method was 0.23 eV off on average, or 20% of the gap (54% at worst), and mostly too high, where guessing mid-gap is 26% off. Any that it didn't find in the gap (2) count as at its edge. That missed our pass mark, since it lacked over a fifth of the levels. It gave no value for 1 more. As it's run here, against 31 measured levels of 4d and 5d metals on a site (21 in Si or Ge), this method was 0.17 eV off on average, or 13% of the gap (32% at worst), and mostly too high, where guessing mid-gap is 25% off. Any that it didn't find in the gap (6) count as at its edge. That passed our mark. It gave no value for 2 more. The tests of the method as it's run here weren't blind: the calculation, and our rules for which values count, were refined after results on those cases had been seen, though nothing was fitted to them."}, "values": {"host_band_gap_eV": 1.57, "stable_charges": [4, 3, 2, 0, -2, -4], "further_charges_may_be_stable": true, "transition_levels": [{"charges": "+4/+3", "above_valence_band_eV": 0.07, "below_conduction_band_eV": 1.5}, {"charges": "+3/+2", "above_valence_band_eV": 0.45, "below_conduction_band_eV": 1.12}, {"charges": "+2/0", "above_valence_band_eV": 0.88, "below_conduction_band_eV": 0.69}, {"charges": "0/-2", "above_valence_band_eV": 1.23, "below_conduction_band_eV": 0.34}, {"charges": "-2/-4", "above_valence_band_eV": 1.49, "below_conduction_band_eV": 0.08}]}}}, "formation_energy_from_the_elements_in_mid_gap": {"about": "The guest comes from its element at 0 K, and any atom that it replaces returns to its own, so no compound limits their chemical potentials. The Fermi level is in the middle of HSE06's gap, and each method has its own lowest charge there. The elements have r²SCAN's structures and magnetic orders in each method, but for weak moments and moves worth under 0.05 eV, and any change that r²SCAN found in a larger supercell is added in each. Unless it's noted otherwise, the r²SCAN and rev-vdW-DF2 values are VASP's, shifted by our DFT code's difference from it on single points in r²SCAN. The HSE06 value comes from the same code and supercells as its levels, with no dispersion forces. The rev-vdW-DF2 value comes from single points in VASP on r²SCAN's structures and spins, at each charge within 0.5 eV of the lowest in r²SCAN. HSE06's and rev-vdW-DF2's formation energies haven't been checked against measurements. The charge in mid-gap is 0 in r²SCAN+rVV10, +2 in HSE06, 0 in rev-vdW-DF2. HSE06's value rests on elemental Mo, and a hybrid is poorly suited to a metal with partly filled d bands.", "r²SCAN+rVV10": {"program": "VASP, shifted towards our DFT code", "charge": 0, "energy_eV": 2.38}, "HSE06": {"program": "our DFT code", "charge": 2, "energy_eV": 2.21, "by_charge_with_fermi_level_at_valence_band_top_eV": {"+4": 0.14, "+2": 0.57, "0": 2.31, "−2": 4.76, "−4": 7.78}}, "rev-vdW-DF2": {"program": "VASP, shifted towards our DFT code", "charge": 0, "energy_eV": 2.43}}, "explaining_quantities": {"about": "These are for the first supercell, and the charges that came out stable, except those whose energy is only an estimate. Each functional relaxes from the last one's structure, and stops once it's predicted to gain under 8 meV more (16 in r²SCAN, after its first step), so distances may be a few hundredths of an Å off its own minimum, or still the last one's. One k-point can split bonds that should be equal, by as much as 6% for a soft centre in a narrow gap, and so a splitting of that size doesn't show a real distortion. A guest's move off its site may be false too. Orbitals are Kohn–Sham ones at the supercell's one k-point, which misses the band edges, and count from that functional's own valence-band top with no correction for the cell's charge, so they aren't transition levels. The nearest atoms needn't all be bonded.", "host_band_edges_on_r²SCAN+rVV10's_structure_with_the_mean_potentials_aligned": {"r²SCAN+rVV10": {"valence_band_top_eV": 0.0, "conduction_band_bottom_eV": 1.24}, "HSE06": {"valence_band_top_eV": -0.19, "conduction_band_bottom_eV": 1.43}}, "host_static_permittivity_in_r²SCAN_principal_values": [16.8, 17.2, 20.9], "r²SCAN+rVV10": {"moments_and_shares": "within VASP's atomic spheres", "by_charge": {"+4": {"nearest_atoms_Å": {"S": [2.41, 2.46, 2.58], "Ge": [2.64, 2.64, 2.66], "Se": [2.7]}, "largest_move_of_a_host_atom_Å": 1.12, "the_cell's_moment_μB": 2, "moment_on_the_guest_μB": 1.51, "highest_filled_orbital": {"eV": -0.15, "percent_on_the_guest": 16}, "lowest_empty_orbital": {"eV": 0.74, "percent_on_the_guest": 56}}, "+3": {"is_settled": false, "nearest_atoms_Å": {"S": [2.41, 2.46, 2.5], "Ge": [2.64, 2.73, 2.87], "Se": [2.69]}, "largest_move_of_a_host_atom_Å": 1.09, "the_cell's_moment_μB": 3, "moment_on_the_guest_μB": 2.02, "highest_filled_orbital": {"eV": 0.25, "percent_on_the_guest": 33}, "lowest_empty_orbital": {"eV": 0.96, "percent_on_the_guest": 45}}, "+2": {"nearest_atoms_Å": {"Ge": [2.45, 2.47, 2.5], "S": [2.46, 2.58, 2.66], "Se": [2.72]}, "largest_move_of_a_host_atom_Å": 1.0, "the_cell's_moment_μB": 0, "highest_filled_orbital": {"eV": 0.24, "percent_on_the_guest": 50}, "lowest_empty_orbital": {"eV": 1.09, "percent_on_the_guest": 22}}, "0": {"nearest_atoms_Å": {"Ge": [2.39, 2.44, 2.46], "S": [2.48, 2.53, 2.54]}, "largest_move_of_a_host_atom_Å": 0.92, "the_cell's_moment_μB": 0, "highest_filled_orbital": {"eV": 0.33, "percent_on_the_guest": 61}, "lowest_empty_orbital": {"eV": 1.24, "percent_on_the_guest": 18}}, "-2": {"nearest_atoms_Å": {"Ge": [2.46, 2.47, 2.47], "S": [2.49, 2.53, 2.72], "Se": [2.79]}, "largest_move_of_a_host_atom_Å": 1.2, "the_cell's_moment_μB": 0, "highest_filled_orbital": {"eV": 0.5, "percent_on_the_guest": 28}, "lowest_empty_orbital": {"eV": 1.36, "percent_on_the_guest": 7}}, "-4": {"nearest_atoms_Å": {"S": [2.4, 2.51, 2.54], "Ge": [2.44, 2.5, 2.54, 2.62]}, "largest_move_of_a_host_atom_Å": 0.87, "the_cell's_moment_μB": 0, "highest_filled_orbital": {"eV": 0.6, "percent_on_the_guest": 44}, "lowest_empty_orbital": {"eV": 1.35, "percent_on_the_guest": 5}}}}, "HSE06": {"moments_and_shares": "Hirshfeld's and Voronoi's, in our DFT code", "by_charge": {"+4": {"nearest_atoms_Å": {"S": [2.42, 2.44, 2.55], "Ge": [2.64, 2.65, 2.66], "Se": [2.67]}, "largest_move_of_a_host_atom_Å": 1.12, "the_cell's_moment_μB": 2, "moment_on_the_guest_μB": 1.55, "highest_filled_orbital": {"eV": -0.19, "percent_on_the_guest": 5}, "lowest_empty_orbital": {"eV": 1.18, "percent_on_the_guest": 21}}, "+3": {"nearest_atoms_Å": {"S": [2.42, 2.44, 2.47], "Ge": [2.66, 2.76, 2.95], "Se": [2.66]}, "largest_move_of_a_host_atom_Å": 1.09, "the_cell's_moment_μB": 3, "moment_on_the_guest_μB": 2.11, "highest_filled_orbital": {"eV": 0.17, "percent_on_the_guest": 21}, "lowest_empty_orbital": {"eV": 1.47, "percent_on_the_guest": 23}}, "+2": {"nearest_atoms_Å": {"Ge": [2.44, 2.46, 2.49], "S": [2.46, 2.56, 2.62], "Se": [2.68]}, "largest_move_of_a_host_atom_Å": 1.0, "the_cell's_moment_μB": 0, "highest_filled_orbital": {"eV": 0.19, "percent_on_the_guest": 33}, "lowest_empty_orbital": {"eV": 1.58, "percent_on_the_guest": 10}}, "0": {"nearest_atoms_Å": {"Ge": [2.38, 2.44, 2.47], "S": [2.46, 2.53, 2.54]}, "largest_move_of_a_host_atom_Å": 0.93, "the_cell's_moment_μB": 0, "highest_filled_orbital": {"percent_on_the_guest": 42}, "lowest_empty_orbital": {"eV": 1.66, "percent_on_the_guest": 7}}, "-2": {"nearest_atoms_Å": {"Ge": [2.46, 2.47, 2.47], "S": [2.49, 2.51, 2.67], "Se": [2.74]}, "largest_move_of_a_host_atom_Å": 1.21, "the_cell's_moment_μB": 0, "highest_filled_orbital": {"eV": 0.53, "percent_on_the_guest": 17}, "lowest_empty_orbital": {"eV": 1.76, "percent_on_the_guest": 2}}, "-4": {"nearest_atoms_Å": {"S": [2.4, 2.51, 2.52], "Ge": [2.45, 2.49, 2.55, 2.59]}, "largest_move_of_a_host_atom_Å": 0.89, "the_cell's_moment_μB": 0, "highest_filled_orbital": {"eV": 0.6, "percent_on_the_guest": 32}, "lowest_empty_orbital": {"eV": 1.74, "percent_on_the_guest": 2}}}}, "DD-RSH-CAM": {"moments_and_shares": "Hirshfeld's and Voronoi's, in our DFT code", "by_charge": {"+4": {"nearest_atoms_Å": {"S": [2.42, 2.44, 2.55], "Ge": [2.65, 2.66, 2.67], "Se": [2.67]}, "largest_move_of_a_host_atom_Å": 1.11, "the_cell's_moment_μB": 2, "moment_on_the_guest_μB": 1.63, "highest_filled_orbital": {"eV": -0.19, "percent_on_the_guest": 3}, "lowest_empty_orbital": {"eV": 1.17, "percent_on_the_guest": 20}}, "+3": {"nearest_atoms_Å": {"S": [2.43, 2.44, 2.46], "Se": [2.66], "Ge": [2.67, 2.77, 2.97]}, "largest_move_of_a_host_atom_Å": 1.09, "the_cell's_moment_μB": 3, "moment_on_the_guest_μB": 2.19, "highest_filled_orbital": {"eV": 0.08, "percent_on_the_guest": 17}, "lowest_empty_orbital": {"eV": 1.5, "percent_on_the_guest": 18}}, "+2": {"nearest_atoms_Å": {"Ge": [2.45, 2.47, 2.5], "S": [2.45, 2.55, 2.62], "Se": [2.68]}, "largest_move_of_a_host_atom_Å": 1.0, "the_cell's_moment_μB": 0, "highest_filled_orbital": {"eV": 0.16, "percent_on_the_guest": 31}, "lowest_empty_orbital": {"eV": 1.58, "percent_on_the_guest": 8}}, "0": {"nearest_atoms_Å": {"Ge": [2.4, 2.45, 2.48], "S": [2.46, 2.52, 2.53]}, "largest_move_of_a_host_atom_Å": 0.92, "the_cell's_moment_μB": 0, "highest_filled_orbital": {"eV": 0.23, "percent_on_the_guest": 39}, "lowest_empty_orbital": {"eV": 1.63, "percent_on_the_guest": 6}}, "-2": {"nearest_atoms_Å": {"Ge": [2.46, 2.48, 2.48], "S": [2.49, 2.51, 2.67], "Se": [2.74]}, "largest_move_of_a_host_atom_Å": 1.2, "the_cell's_moment_μB": 0, "highest_filled_orbital": {"eV": 0.52, "percent_on_the_guest": 14}, "lowest_empty_orbital": {"eV": 1.72, "percent_on_the_guest": 2}}, "-4": {"nearest_atoms_Å": {"S": [2.39, 2.51, 2.51], "Ge": [2.46, 2.5, 2.55, 2.61]}, "largest_move_of_a_host_atom_Å": 0.88, "the_cell's_moment_μB": 0, "highest_filled_orbital": {"eV": 0.59, "percent_on_the_guest": 25}, "lowest_empty_orbital": {"eV": 1.7, "percent_on_the_guest": 2}}}}}, "structure": {"host": {"relaxed_in": "r²SCAN+rVV10", "relaxed_by": "our DFT code", "cell": {"a": 5.773, "b": 5.773, "c": 11.269, "alpha": 101.96, "beta": 101.63, "gamma": 101.46}, "sites": [["Ge", "2i", 0.1141, 0.2519, 0.1172], ["Ge", "2i", 0.2436, 0.6238, 0.6297], ["Ge", "2i", 0.2426, 0.8629, 0.371], ["Ge", "2i", 0.3783, 0.2491, 0.8775], ["Se", "2i", 0.299, 0.2985, 0.3499], ["S", "2i", 0.1939, 0.2135, 0.657], ["S", "2i", 0.2077, 0.6946, 0.1495], ["S", "2i", 0.2966, 0.8087, 0.8512]], "starting_structure": "an ordered model of a disordered alloy, made by putting other elements into a structure from the Materials Project or the Crystallography Open Database and relaxing it with the learned potential PET-OMat"}, "defect_in_r²SCAN+rVV10": {"supercell_vectors_Å": [[2.353, -11.303, 0.0], [-11.546, -0.059, -0.001], [-3.515, 2.827, -10.665]], "the_16_nearest_atoms_from_the_guest_by_charge_Å": {"+4": [["S", 1.88, -1.47, 0.38], ["S", -1.93, 1.53, 0.1], ["S", -1.06, -1.18, 2.04], ["Ge", -2.07, -1.2, -1.1], ["Ge", 0.76, 2.3, -1.06], ["Ge", 0.71, -0.53, -2.51], ["Se", 0.98, 1.41, 2.08], ["Ge", 0.83, -0.7, 3.42], ["Ge", -2.25, 1.95, 2.52], ["S", -3.03, 0.09, -2.83], ["S", -0.67, 2.99, -2.79], ["S", 0.61, -2.82, -2.99], ["S", 2.91, 0.05, -2.97], ["S", -0.56, -4.15, 0.17], ["S", 3.98, 1.42, 0.18], ["Ge", 1.85, -3.84, -0.07]], "+3, not settled": [["S", 1.93, -1.43, 0.19], ["S", -1.86, 1.61, -0.05], ["S", -1.01, -1.12, 1.99], ["Ge", -2.03, -1.16, -1.23], ["Se", 1.05, 1.47, 2.0], ["Ge", 0.8, 2.36, -1.11], ["Ge", 0.67, -0.37, -2.76], ["Ge", 0.91, -0.64, 3.34], ["Ge", -2.22, 2.04, 2.35], ["S", -0.51, -4.09, 0.0], ["S", -2.92, 0.14, -3.0], ["S", 0.64, -2.73, -3.18], ["Ge", 1.9, -3.78, -0.27], ["S", -0.57, 3.02, -2.97], ["S", 4.02, 1.5, 0.0], ["S", -4.04, -1.49, -0.17]], "+2": [["Ge", -0.32, -2.28, 0.84], ["S", -1.86, 1.5, -0.58], ["Ge", 2.03, 1.03, 0.95], ["Ge", -0.7, 0.48, 2.35], ["S", 1.93, -1.7, -0.15], ["S", -1.1, -1.24, -2.07], ["Se", 1.07, 1.22, -2.18], ["Ge", -1.26, 0.92, -3.04], ["Ge", 2.22, -1.86, -2.55], ["S", -0.61, 2.79, 2.93], ["S", -2.92, -0.06, 2.92], ["S", 3.07, -0.14, 2.77], ["S", 0.54, 4.14, -0.24], ["S", 0.74, -3.07, 2.78], ["S", -4.03, -1.4, -0.26], ["Ge", -4.15, 1.01, 0.02]], "0": [["Ge", -1.58, -0.99, -1.5], ["Ge", -1.53, 1.22, 1.46], ["Ge", 0.44, 1.96, -1.43], ["S", 1.48, -1.19, -1.6], ["S", 1.9, 0.57, 1.57], ["S", -0.26, -2.0, 1.55], ["Ge", 2.09, -1.8, 1.27], ["S", -2.81, 2.17, -1.69], ["S", -0.96, 0.75, 3.77], ["S", 2.89, 2.31, -1.63], ["S", -1.57, -3.38, -1.62], ["Ge", 0.85, 3.89, 1.26], ["Ge", 1.85, -3.55, -1.27], ["S", -1.58, 3.57, 1.62], ["Ge", -3.69, -1.69, 1.18], ["S", -3.85, 0.75, 1.61]], "-2": [["Ge", -1.84, -1.24, -1.07], ["Ge", 0.72, -0.58, -2.29], ["Ge", 0.82, 2.06, -1.09], ["S", 1.88, -1.57, 0.45], ["S", -1.97, 1.54, 0.43], ["S", 1.22, 1.1, 2.16], ["Se", -0.98, -1.4, 2.21], ["Ge", 1.42, -1.15, 2.93], ["Ge", -2.1, 1.6, 2.77], ["S", 0.7, -2.9, -2.78], ["S", 2.98, -0.05, -2.8], ["S", -3.02, -0.03, -2.82], ["S", -0.58, 2.94, -2.89], ["S", 0.73, 4.14, 0.19], ["S", -3.88, -1.7, 0.26], ["Ge", 4.21, -1.12, -0.06]], "-4": [["S", -1.08, 1.15, 1.81], ["Ge", 1.56, -1.3, -1.35], ["Ge", 2.05, 0.84, 1.16], ["S", -1.78, -0.82, -1.58], ["Ge", -0.6, -2.07, 1.34], ["S", 1.09, 1.84, -1.36], ["Ge", -1.96, 1.45, -0.95], ["S", 1.14, -0.78, -3.7], ["Ge", -3.59, 0.91, 1.47], ["S", -3.09, -1.97, 1.73], ["Ge", 3.71, 1.62, -0.74], ["S", 1.75, 3.37, 1.63], ["Ge", -1.46, 3.62, 1.4], ["S", 3.02, -2.31, 1.63], ["S", 3.89, -0.74, -1.44], ["Ge", -0.55, -4.04, -1.25]]}}}, "notes": {"on all the methods": ["Charges from +6 to −4 were calculated, in a supercell of 64 atoms whose images lie 11.5 Å apart. There, at one mean-value k-point, away from Γ, VASP relaxed 414 defect structures with PBEsol, and then, with r²SCAN+rVV10, the best at each charge that the defect held. A relaxation stops, often at its first step in the second functional, once it is predicted to gain under 4 meV more in the first or 8 meV in the second (16 after its first step), and that gain is counted. One that runs out of steps may have up to 50 meV left. The size correction (after Kumagai and Oba) uses a static permittivity of 17 to 21 by axis. Of the structures in PBEsol, 216 began from random places, at charges of +4, +3, +2, +1, 0, −1, −2, −3 and −4, and 15 of these came to no usable end. An earlier best structure at each such charge was also relaxed further in PBEsol, towards a tolerance of 0.2 meV. Where PBEsol left other forms near the best there, the lowest few were relaxed in r²SCAN+rVV10 too. Last, 14 in PBEsol began from the best structure of a nearby charge. That stage, with its finds carried to nearby charges, lowered the first supercell's own state by 0.41 eV at +2, 0.25 eV at −1, 0.42 eV at −2 and 0.17 eV at −4. Since the first supercell's size can decide between close structures, ten more of them, at charges of +4, +3, +1, 0, −1 and −4, were relaxed in r²SCAN+rVV10 in a larger one too. So were two that came of relaxing a winner's structure at a nearby charge in the first supercell, at charges of +1 and −2. For the charge +1 such a structure lies 0.14 eV (9% of HSE06's gap) below the earlier choice there, and 0.16 eV above it in the first supercell. It began from a structure that had won at 0, and takes the earlier one's place in both cells. For the charge 0 such a structure lies 0.34 eV (21% of HSE06's gap) below the earlier choice there, and 0.10 eV above it in the first supercell. It takes that one's place in both cells. A structure that was replaced didn't go on to the hybrids, in which it could be the lower.", "Only its likeliest places and some random ones were calculated, so a lower one may have been missed.", "A guest that takes a host atom's site, and leaves that atom between the others, can count as this defect too, but the search often misses such forms. The values aren't compared with those of the two as separate defects, which may cost less.", "Only the nearest neighbours are listed, so longer bonds may be left out.", "Every value leaves out spin–orbit coupling, which in r²SCAN+rVV10 hardly changes the host's gap.", "The host was relaxed with its symmetry kept. On a coarser k-mesh that both codes took, VASP's gap with the supercell's PAW files differs from our DFT code's in HSE06 by +0.005 eV (+0.3%), and in DD-RSH-CAM by +0.045 eV (+2.9%). The conduction-band bottom is set by our DFT code's gap, so depths below it from VASP's cells would change by as much against VASP's own.", "DD-RSH-CAM's share of exact exchange comes from the electronic permittivity in r²SCAN, and wasn't made self-consistent. Fitted to the screening in the random-phase approximation on r²SCAN's bands, its inverse range is 1.26 Å⁻¹.", "The search can still miss a lower structure. In 91 settled defects of a random sample, twelve further random starting structures at each charge that they held lowered the least energy at some Fermi level by over 0.1 eV in 11, in r²SCAN's first supercell. The median of those falls was 0.4 eV (17% of the gap), and the largest 1.9 eV. Counting unstable charges too, 27 of 424 states fell by over 0.1 eV. This record's search had one more round than was tested there, and how often that still misses a structure wasn't measured.", "At a charge of +2, −1, −2 and −4, the search's last stage replaced its earlier state, for a gain of under 0.5 eV. That earlier state could still be the lower in a larger supercell or a hybrid.", "To scale any error here, 0.1 eV is 6.2% of this crystal's gap in HSE06. The tests and other runs of ours that the methods' notes cite mostly used earlier builds of the programs."], "on r²SCAN+rVV10": ["Aligned by the mean electrostatic potential, HSE06's valence-band top lies 0.19 eV below r²SCAN+rVV10's, and its conduction-band bottom 0.19 eV above r²SCAN+rVV10's, whose gap is 1.24 eV with the supercell's settings. Unless it is said below, a deep level stays put while those edges move, so its depth changes by that edge's shift.", "With r²SCAN+rVV10, VASP also relaxed the states that are stable or nearly so in a larger supercell, of 144 atoms whose images lie 15.3 Å apart, and corrected them likewise. That changed their energies by +0.38 eV at +4, +0.30 eV at +3, +0.10 eV at +2, +0.30 eV at +1, +0.19 eV at 0, +0.22 eV at −1, +0.25 eV at −2, +0.08 eV at −3 and −0.30 eV at −4. In that cell they and the perfect crystal were last relaxed with four k-points in place of one, which by itself changed their energies by up to 0.09 eV. The results include those changes, while the structures and the relaxation that follows a capture are the first cell's. Any other charge takes the change of the nearest one that was repeated, or of that one's earlier structure where the larger cell chose another. Counting from the valence-band top, and with the structures that the larger cell chose, the first cell alone gave (+4/+3) at 0.19 eV; (+3/+2) at 0.53 eV; (+2/0) at 0.76 eV; (0/−2) at 1.11 eV. A still larger cell might move (+3/+2), (−2/−4) and the formation energy by up to as much again, either way.", "The level (+2/0) takes more than one electron at once (negative U), and there the charge +1 lies 0.15 eV higher. The level (0/−2) takes more than one electron at once, but there the charge −1 lies 0.06 eV higher, so near that a negative U isn't shown. The level (−2/−4) takes more than one electron at once (negative U), and there the charge −3 lies 0.26 eV higher.", "At a charge of +4, with two unpaired electrons and 82% of the atoms' spin on one Mo, it has 3 S at 2.41 to 2.58 Å, 3 Ge at 2.64 to 2.66 Å and 1 Se at 2.70 Å, and 3 Ge atoms have moved 1.0 to 1.1 Å off their sites. At a charge of +3, with three unpaired electrons and 80% of the atoms' spin on one Mo, it has 3 S at 2.41 to 2.50 Å, 3 Ge at 2.64 to 2.87 Å and 1 Se at 2.69 Å, and 3 Ge atoms have moved 0.9 to 1.1 Å off their sites. At a charge of +2, it has 3 Ge at 2.45 to 2.50 Å, 3 S at 2.46 to 2.66 Å and 1 Se at 2.72 Å, and 2 Ge atoms have moved 1.0 Å off their sites. At a charge of 0, it has 3 Ge at 2.39 to 2.46 Å and 3 S at 2.48 to 2.54 Å, and one S atom has moved 0.9 Å away from it. At a charge of −2, it has 3 Ge at 2.47 Å, 3 S at 2.49 to 2.72 Å and 1 Se at 2.79 Å, and 2 Ge atoms have moved 1.1 to 1.2 Å off their sites.", "These energies put the crystal 27 meV per atom above its competing phases of other formulas, which is within the functional's error, so it is taken as level with them, which narrows the chemical potentials' range or fixes them. From its element at 0 K, whatever else that would form, it costs 1.78 eV less.", "At a charge of +1 the defect can capture a hole from the valence-band top, which frees 0.95 eV. The atoms then rearrange, by 26.1 amu^½ Å in mass-weighted distance. An atom moves by 1.5 Å or more, even to the nearest copy of the final structure. Any error in HSE06's gap passes into these energies. This capture is at the level (+2/+1), 0.95 eV above the valence-band top and 0.66 eV below the conduction-band bottom. That isn't among the levels above, since the state at a charge of +1 misses being stable by 0.15 eV where it comes nearest. In that state, with one unpaired electron and 85% of the atoms' spin on one Mo, it has 3 Ge at 2.45 to 2.54 Å and 3 S at 2.51 Å, and one S atom has moved 0.9 Å away from it. With the atoms held, the captured hole's level lies near its band as the supercell's own run has that, which needn't be at the edge from which these energies count. So it may be mixed with that band's states, which would weaken the forces, and the relaxation energy, the phonons' energy, the Huang–Rhys factor, the barrier and any emission aren't settled. One pair of parabolas doesn't describe so long a move, so the phonons' energy, the Huang–Rhys factor and the barrier can't be trusted. This isn't the light of a transition within Mo's own d or f shells, which wasn't calculated. In our tests of an earlier version of this method in GaN, emission peaks were 0.15 to 0.9 eV too low, or 4 to 26% of its gap.", "Where Mo has a partly filled d or f shell, its levels are less sure, since r²SCAN misplaces such a shell. The spin isn't settled, since in the first supercell, with one unpaired electron the charge of +3 lies only about 0.04 eV higher than with three. That near the valence-band top, and at so high a charge, (+4/+3) may not lie in the gap at all, given the error of the correction for the cell's size. That near the conduction-band bottom, and at so high a charge, (−2/−4) may not lie in the gap at all, given the error of the correction for the cell's size.", "With the Fermi level at the valence-band top, the formation energy is 3.55 eV at a charge of +6. By these runs that charge is never stable, and in a larger cell the defect may not keep it.", "At a charge of +5, where it isn't stable, the last carriers may be the band's own, which only so small a cell holds near the defect. The size correction reaches 2.4 eV in the first supercell, so the energy at a charge of +5 and +4 is less sure. The level (+4/+3) lies inside r²SCAN's own valence band, and would leave the gap if it moved with that edge to HSE06's. The charge +3 is stable by only 0.11 eV, which is within this method's error, so it may not be stable at all. Its structure at a charge of −4 isn't described here, and may differ by bonds that are broken or made.", "The chemical potentials rest on energies at 0 K in r²SCAN+rVV10, by our DFT code, of the elements, the host and any competing phases, each relaxed within its symmetry and searched for lower magnetic states in small cells. Those phases were picked from lists of known and predicted crystals by earlier calculations and learned potentials' estimates, so one may have been missed. Unmeasured cells that seem to be only the host with a little of the guest weren't counted."], "on HSE06": ["Our DFT code then relaxed the perfect cell and 15 of the defect's structures in HSE06, on the same lattice but without dispersion forces. The perfect cell's atoms moved by up to 0.02 Å, which gained 0.02 eV, and the defect's structures were given the same moves beforehand. The valence-band top and the gap of 1.64 eV are HSE06's by our DFT code for the crystal's own cell, whose atoms were relaxed likewise, but on a k-mesh and with its symmetry kept. That widened the gap by 0.02 eV.", "At each structure's end our DFT code searched for a lower electronic state, with the net spin free. The atoms were held in that search, so it can miss a state that is lower only once they have moved. At a charge of +6 it found a state 0.06 eV lower, with a net moment of 0.0 μB, which isn't counted, since a carrier is in a band or a wide orbital there, which gains too much by exchange with itself in so small a cell.", "With r²SCAN+rVV10, VASP also relaxed the states that are stable or nearly so in a larger supercell, of 144 atoms whose images lie 15.3 Å apart, and corrected them likewise. That changed their energies by +0.38 eV at +4, +0.30 eV at +3, +0.10 eV at +2, +0.30 eV at +1, +0.19 eV at 0, +0.22 eV at −1, +0.25 eV at −2, +0.08 eV at −3 and −0.30 eV at −4. In that cell they and the perfect crystal were last relaxed with four k-points in place of one, which by itself changed their energies by up to 0.09 eV. HSE06 wasn't run in that cell, and its energies at those charges are given the same changes. A still larger cell might move a level by up to as much again, either way. Any other charge takes the change of the nearest one that was repeated, or of that one's earlier structure where the larger cell chose another.", "As the Fermi level rises through the gap, the defect's charge goes from +4 to +3, then +2, then 0, then −2, then −4. (+4/+3) lies 0.12 eV above the valence-band top and 1.52 eV below the conduction-band bottom. (+3/+2) lies 0.31 eV above the valence-band top and 1.33 eV below the conduction-band bottom. (+2/0) lies 0.87 eV above the valence-band top and 0.77 eV below the conduction-band bottom. It takes more than one electron at once (negative U), and there the charge +1 lies 0.11 eV higher. (0/−2) lies 1.23 eV above the valence-band top and 0.41 eV below the conduction-band bottom. It takes more than one electron at once, but there the charge −1 lies 0.09 eV higher, so near that a negative U isn't shown. (−2/−4) lies 1.51 eV above the valence-band top and 0.13 eV below the conduction-band bottom. It takes more than one electron at once (negative U), and there the charge −3 lies 0.26 eV higher.", "Counting from the valence-band top, the study from r²SCAN+rVV10's energies, in HSE06's gap of 1.62 eV on r²SCAN's structure, has (+4/+3) at 0.11 eV; (+3/+2) at 0.33 eV; (+2/0) at 0.80 eV; (0/−2) at 1.14 eV; (−2/−4) at 1.43 eV.", "At a charge of +4, with two unpaired electrons and 74% of the atoms' spin on one Mo, it has 3 S at 2.42 to 2.55 Å, 3 Ge at 2.65 Å and 1 Se at 2.67 Å, and 3 Ge atoms have moved 1.0 to 1.1 Å off their sites. At a charge of +3, with three unpaired electrons and 70% of the atoms' spin on one Mo, it has 3 S at 2.42 to 2.47 Å, 3 Ge at 2.66 to 2.95 Å and 1 Se at 2.66 Å, and 3 Ge atoms have moved 0.9 to 1.1 Å off their sites. At a charge of +2, it has 3 Ge at 2.44 to 2.49 Å, 3 S at 2.46 to 2.62 Å and 1 Se at 2.68 Å, and 2 Ge atoms have moved 1.0 Å off their sites. At a charge of 0, it has 3 Ge at 2.38 to 2.47 Å and 3 S at 2.46 to 2.54 Å, and 2 S atoms have moved 0.7 to 0.9 Å off their sites. At a charge of −2, it has 3 Ge at 2.47 Å, 3 S at 2.49 to 2.67 Å and 1 Se at 2.74 Å, and 2 Ge atoms have moved 1.1 to 1.2 Å off their sites.", "The defect's own relaxation in HSE06 gained 0.04 eV at +6, 0.04 eV at +5, 0.03 eV at +4, 0.03 eV at +3, 0.03 eV at +2, 0.03 eV at +1, 0.02 eV at 0, 0.06 eV at −1, 0.04 eV at −2, 0.04 eV at −3 and 0.06 eV at −4.", "The following capture's numbers are only for information, and aren't settled, since one of its two states isn't counted as stable. At a charge of +1 the defect can capture an electron from the conduction-band bottom, which frees 0.87 eV. The atoms then move, by 2.7 amu^½ Å in mass-weighted distance, and give 0.26 eV to phonons, so the emission peaks at 0.61 eV. Of that relaxation, 0.06 eV is the correction for the cell's size, mostly for the ions' polarisation beyond it. The motion and its forces are only those within the cell. By the forces that set off that motion, the phonons' mean energy is 27 meV, and so the Huang–Rhys factor is 9.9. That makes the band 0.20 eV wide at half its height in the cold, and 0.29 eV at 300 K. The two states' parabolas cross 0.35 eV up, which is the classical barrier to capture without light. Any error in HSE06's gap passes into these energies. This capture is at the level (+1/0), 0.76 eV above the valence-band top and 0.87 eV below the conduction-band bottom. That isn't among the levels above, since the state at a charge of +1 misses being stable by 0.11 eV where it comes nearest. In that state, with one unpaired electron and 76% of the atoms' spin on one Mo, it has 3 Ge at 2.46 to 2.56 Å and 3 S at 2.49 to 2.52 Å, and 2 S atoms have moved 0.7 to 0.9 Å off their sites.", "Where Mo has a partly filled d or f shell, its levels are less sure, since its starting structures and spins come from semilocal functionals, and a hybrid too can misplace such a shell. That near the valence-band top, and at so high a charge, (+4/+3) may not lie in the gap at all, given the error of the correction for the cell's size. That near the conduction-band bottom, and at so high a charge, (−2/−4) may not lie in the gap at all, given the error of the correction for the cell's size.", "The charge +3 is stable by only 0.10 eV, which is within this method's error, so it may not be stable at all."], "on DD-RSH-CAM": ["Our DFT code then relaxed the perfect cell and 15 of the defect's structures in DD-RSH-CAM, on the same lattice but without dispersion forces. The perfect cell's atoms moved by up to 0.01 Å, which gained 0.01 eV, and the defect's structures were given the same moves beforehand. The valence-band top and the gap of 1.57 eV are DD-RSH-CAM's by our DFT code for the crystal's own cell, whose atoms were relaxed likewise, but on a k-mesh and with its symmetry kept. That widened the gap by 0.01 eV. DD-RSH-CAM's share of exact exchange falls from 100% at short range to 9% at long range, which is the inverse of the crystal's electronic permittivity, and is half way between at 0.4 Å.", "At each structure's end our DFT code searched for a lower electronic state, with the net spin free. The atoms were held in that search, so it can miss a state that is lower only once they have moved. At a charge of +6 it found a state 0.17 eV lower, with a net moment of 0.0 μB, which isn't counted, since a carrier is in a band or a wide orbital there, which gains too much by exchange with itself in so small a cell.", "With r²SCAN+rVV10, VASP also relaxed the states that are stable or nearly so in a larger supercell, of 144 atoms whose images lie 15.3 Å apart, and corrected them likewise. That changed their energies by +0.38 eV at +4, +0.30 eV at +3, +0.10 eV at +2, +0.30 eV at +1, +0.19 eV at 0, +0.22 eV at −1, +0.25 eV at −2, +0.08 eV at −3 and −0.30 eV at −4. In that cell they and the perfect crystal were last relaxed with four k-points in place of one, which by itself changed their energies by up to 0.09 eV. DD-RSH-CAM wasn't run in that cell, and its energies at those charges are given the same changes. A still larger cell might move a level by up to as much again, either way. Any other charge takes the change of the nearest one that was repeated, or of that one's earlier structure where the larger cell chose another.", "As the Fermi level rises through the gap, the defect's charge goes from +4 to +3, then +2, then 0, then −2, then −4. (+4/+3) lies 0.07 eV above the valence-band top and 1.50 eV below the conduction-band bottom. (+3/+2) lies 0.45 eV above the valence-band top and 1.12 eV below the conduction-band bottom. (+2/0) lies 0.88 eV above the valence-band top and 0.69 eV below the conduction-band bottom. It takes more than one electron at once (negative U), and there the charge +1 lies 0.11 eV higher. (0/−2) lies 1.23 eV above the valence-band top and 0.34 eV below the conduction-band bottom. It takes more than one electron at once, but there the charge −1 lies 0.09 eV higher, so near that a negative U isn't shown. (−2/−4) lies 1.49 eV above the valence-band top and 0.08 eV below the conduction-band bottom. It takes more than one electron at once (negative U), and there the charge −3 lies 0.18 eV higher.", "Counting from the valence-band top, the study from r²SCAN+rVV10's energies, in HSE06's gap of 1.6 eV, has (+4/+3) at 0.11 eV; (+3/+2) at 0.33 eV; (+2/0) at 0.80 eV; (0/−2) at 1.14 eV; (−2/−4) at 1.43 eV. That puts (+4/+3) 1.51 eV, (+3/+2) 1.28 eV, (+2/0) 0.82 eV, (0/−2) 0.48 eV and (−2/−4) 0.19 eV below HSE06's conduction-band bottom.", "At a charge of +4, with two unpaired electrons and 76% of the atoms' spin on one Mo, it has 3 S at 2.42 to 2.55 Å, 3 Ge at 2.65 to 2.67 Å and 1 Se at 2.67 Å, and 3 Ge atoms have moved 1.0 to 1.1 Å off their sites. At a charge of +3, with three unpaired electrons and 72% of the atoms' spin on one Mo, it has 3 S at 2.43 to 2.46 Å, 1 Se at 2.66 Å and 2 Ge at 2.67 to 2.77 Å, and 3 Ge atoms have moved 0.9 to 1.1 Å off their sites. At a charge of +2, it has 3 Ge at 2.45 to 2.50 Å, 3 S at 2.45 to 2.62 Å and 1 Se at 2.68 Å, and 2 Ge atoms have moved 1.0 Å off their sites. At a charge of 0, it has 3 Ge at 2.40 to 2.48 Å and 3 S at 2.46 to 2.53 Å, and 2 S atoms have moved 0.7 to 0.9 Å off their sites. At a charge of −2, it has 3 Ge at 2.48 Å, 3 S at 2.49 to 2.67 Å and 1 Se at 2.74 Å, and 2 Ge atoms have moved 1.1 to 1.2 Å off their sites.", "In DD-RSH-CAM some of the charge is in a band at a charge of +5, so that state is left out.", "The defect's own relaxation in DD-RSH-CAM gained 0.04 eV at +6, 0.02 eV at +4, 0.04 eV at +3, 0.03 eV at +2, 0.04 eV at +1, 0.02 eV at 0, 0.04 eV at −1, 0.04 eV at −2, 0.03 eV at −3 and 0.04 eV at −4.", "The following capture's numbers are only for information, and aren't settled, since one of its two states isn't counted as stable. At a charge of +1 the defect can capture an electron from the conduction-band bottom, which frees 0.80 eV. The atoms then move, by 2.7 amu^½ Å in mass-weighted distance, and give 0.26 eV to phonons, so the emission peaks at 0.54 eV. Of that relaxation, 0.06 eV is the correction for the cell's size, mostly for the ions' polarisation beyond it. The motion and its forces are only those within the cell. By the forces that set off that motion, the phonons' mean energy is 26 meV, and so the Huang–Rhys factor is 9.9. That makes the band 0.20 eV wide at half its height in the cold, and 0.29 eV at 300 K. The two states' parabolas cross 0.28 eV up, which is the classical barrier to capture without light. Any error in DD-RSH-CAM's gap passes into these energies. This capture is at the level (+1/0), 0.77 eV above the valence-band top and 0.80 eV below the conduction-band bottom. That isn't among the levels above, since the state at a charge of +1 misses being stable by 0.11 eV where it comes nearest. In that state, with one unpaired electron and 75% of the atoms' spin on one Mo, it has 3 Ge at 2.47 to 2.57 Å and 3 S at 2.48 to 2.51 Å, and 2 S atoms have moved 0.7 to 0.9 Å off their sites.", "Where Mo has a partly filled d or f shell, its levels are less sure, since its starting structures and spins come from semilocal functionals, and a hybrid too can misplace such a shell. That near the valence-band top, and at so high a charge, (+4/+3) may not lie in the gap at all, given the error of the correction for the cell's size. That near the conduction-band bottom, and at so high a charge, (−2/−4) may not lie in the gap at all, given the error of the correction for the cell's size."]}, "run_times": ["HSE06 single point, with a search for lower states, in our DFT code, 2 runs (64 to 65 atoms): 110 to 176 s each on 8 vCPUs (AMD EPYC).", "HSE06 relaxation, with a search for lower states, in our DFT code, 16 runs (64 to 65 atoms): 109 to 1,646 s each on 8 vCPUs (AMD EPYC, Intel Xeon).", "HSE06 band edges of the host in our DFT code, 2 runs (16 atoms): 18 to 26 s each on 16 vCPUs (AMD EPYC).", "HSE06 relaxation of the host's own cell in our DFT code (16 atoms): 64 s on 8 vCPUs (Intel Xeon).", "DD-RSH-CAM single point, with a search for lower states, in our DFT code, 2 runs (64 to 65 atoms): 156 to 337 s each on 8 vCPUs (AMD EPYC).", "DD-RSH-CAM relaxation, with a search for lower states, in our DFT code, 16 runs (64 to 65 atoms): 144 to 2,213 s each on 8 vCPUs (AMD EPYC, Intel Xeon).", "DD-RSH-CAM band edges of the host in our DFT code, 2 runs (16 atoms): 22 to 32 s each on 16 vCPUs (AMD EPYC).", "DD-RSH-CAM relaxation of the host's own cell in our DFT code (16 atoms): 215 s on 8 vCPUs (Intel Xeon).", "HSE06 single point of a reference in our DFT code (1 atoms): 11 s on 8 vCPUs (AMD EPYC).", "r²SCAN+rVV10 single point, with a search for lower states, in our DFT code, 7 runs (64 to 65 atoms): 77 to 375 s each on 8 vCPUs (AMD EPYC, Intel Xeon).", "r²SCAN+rVV10 single point of a reference in our DFT code (1 atoms): 4 s on 8 vCPUs (AMD EPYC).", "G₀W₀ of the host in our DFT code (16 atoms): 107 s on 16 vCPUs (Intel Xeon).", "G₀W₀ of a doped supercell in our DFT code, 3 runs (65 atoms): 70 to 233 s each on 16 vCPUs (AMD EPYC, Intel Xeon)."]}